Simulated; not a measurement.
{"material": "Pm-3m RuAl(110) on Fm-3m TaN(100)", "family": "joints between two conductors", "design": {"substrate": "TaN Fm-3m", "film": "RuAl", "fit": 1}, "method": "One abrupt interface between two stoichiometric slabs in vacuum, at 0 K, with the film strained to the substrate. Indices are on the axes of each space group's standard setting. Each crystal was relaxed beforehand in r²SCAN+rVV10 in VASP. The learned potential PET-MAD ranked its faces and endings, and with D3 chose the arrangement, and but for magnetic metals and some other magnets set the film's thinning and inner displacements and each slab's far face, which DFT holds as they are. r²SCAN+rVV10 in our DFT code (PAW, 480 eV, dipole correction) relaxed up to 6 Å on each side of the interface, and the same atoms of each slab alone, for up to three pairs of endings. The values are those of the pair with the highest work of separation less the cost of its two cuts, which is the potential's less what the bare slabs gain in DFT.", "check_against_measurements": {"summary": "The works were compared with published values for 30 pairs. The 6 pairs of solid elements, whose values rest on estimated surface energies, were 0.27 J/m² off (root mean square), but the 24 of a metal on a carbide, nitride or boride, mostly measured as liquid drops and then raised by 28% (the median by which the solid metals' calculated surface energies exceed their liquids' measured surface tensions), were 1.3 J/m² too high on average, and their differences hardly beat predicting none (1.15 against 1.26 J/m²). The work functions of 41 faces, nearly all of elements, were 0.31 eV off, and 0.11 eV too low on average. Works between other compounds, and the distance, are unchecked. About a fifth of the library was added after this comparison: most of its magnets, ordered alloys and semimetals, every crystal of over 24 atoms, and those with Pr, Nd or a noble gas.", "properties": {"work of separation": {"bar": "missed, with an error in a change of 1.18 J/m², against a bar of 0.45 and 1.44 for predicting no change", "least_change_taken_as_resolved": "1.45 J/m²"}, "contact potential": {"bar": "missed, with an error in a change of 0.41 eV, against a bar of 0.30 and 0.82 for predicting no change", "least_change_taken_as_resolved": "0.45 eV"}}}, "warnings": ["Nothing tests how far the two crystals would react in time, or whether this interface could be grown. Other faces, endings or oxygen contents can give very different values."], "substrate": {"formula": "TaN", "space_group": "Fm-3m", "lattice_lengths_A": [4.389, 4.389, 4.389], "face": "(100)", "cells_in_the_ending": 1, "outer_planes_before_relaxing": "TaN, TaN at 2.2 Å", "on_the_relaxed_bare_face": "each element's outermost atom lies at a depth of 0.0 Å for N and 0.4 Å for Ta", "bare_work_function_eV": 3.09}, "film": {"formula": "RuAl", "space_group": "Pm-3m", "lattice_lengths_A": [2.979, 2.979, 2.979], "face": "(110)", "cells_in_the_ending": 1, "outer_planes_before_relaxing": "RuAl, RuAl at 2.1 Å", "on_the_relaxed_bare_face": "each element's outermost atom lies at a depth of 0.0 Å for Al and 0.0 Å for Ru", "note": "The lattice lengths are the unstrained crystal's, and the bare levels the strained film's.", "bare_work_function_eV": 4.79}, "fit": "3 cells of RuAl(110) on 4 of TaN(100), with [1-10] along [001], in 38.5 Å² and 84 atoms; the film is strained by +4.2% and −1.8% in the plane and −0.2% along its normal", "values": {"work_of_separation_J_per_m2": 3.55, "shortest_distance_across_A": 2.15, "contact_potential_eV": 1.7}, "standard_errors": {}, "definitions": {"work_of_separation_J_per_m2": "The energy to part the interface into two relaxed slabs, with the film still strained.", "shortest_distance_across_A": "The shortest distance between an atom of the substrate and one of the film.", "contact_potential_eV": "The film's work function less the substrate's, on the bare faces that join."}, "search": ["the learned potential PET-MAD, with D3's dispersion, relaxed 32 placings, and has a work of separation of 3.46 J/m² for this one", "TaN ends, before relaxing and in one cell of its face, in TaN, TaN at 2.2 Å", "RuAl ends, before relaxing and in one cell of its face, in RuAl, RuAl at 2.1 Å"], "other_endings": [], "bonding": "shortest distance across 2.15 Å (Ru–N, the film's atom first); contacts within 1.17 times their covalent radii and 0.7 Å of both atoms' shortest: Ru–N 2.6 per nm² at 2.15 Å, Ru–Ta 5.2 per nm² at 2.42–2.44 Å, Al–Ta 7.8 per nm² at 2.58–3.00 Å", "structure": {"cell_A": [[3.103, 3.103, 0.0], [-6.206, 6.206, 0.0], [0.0, 0.0, 38.4]], "symbols": "Ta N Ta N Ta N Ta N Ta N Ta N Ta N Ta N Ta N Ta N Ta N Ta N Ta N Ta N Ta N Ta N Ta N Ta N Ta N Ta N Ta N Ta N Ta N Ta N Ru Al Ru Al Ru Al Ru Al Ru Al Ru Al Ru Al Ru Al Ru Al Ru Al Ru Al Ru Al Ru Al Ru Al Ru Al Ru Al Ru Al Ru Al", "substrate_atoms": 48, "positions_from_the_learned_potential_A": [[-1.83, 4.55, 7.42], [-0.28, 6.11, 7.06], [-0.24, 6.13, 9.34], [-1.79, 4.58, 9.6], [-1.84, 4.57, 11.81], [-0.3, 6.11, 11.6], [-0.06, 6.13, 13.9], [-1.84, 4.83, 13.93], [-1.76, 4.5, 16.02], [-0.35, 6.2, 16.18], [-0.24, 6.12, 18.42], [-1.79, 4.57, 18.22], [-1.83, 7.65, 7.42], [-3.38, 6.11, 7.06], [-3.34, 6.13, 9.34], [-1.79, 7.68, 9.6], [-1.84, 7.67, 11.81], [-3.4, 6.11, 11.6], [-3.38, 6.34, 13.89], [-1.58, 7.66, 13.9], [-1.91, 7.77, 16.02], [-3.31, 6.07, 16.15], [-3.37, 6.15, 18.6], [-1.83, 7.72, 18.15], [1.27, 1.45, 7.42], [2.83, 3.0, 7.06], [2.87, 3.02, 9.34], [1.31, 1.48, 9.6], [1.26, 1.46, 11.81], [2.8, 3.01, 11.6], [-3.18, 9.21, 13.88], [1.23, 1.7, 13.88], [1.35, 1.42, 16.01], [2.77, 3.1, 16.16], [2.86, 3.03, 18.65], [1.32, 1.46, 18.08], [1.27, 4.55, 7.42], [-0.28, 3.0, 7.06], [-0.24, 3.02, 9.34], [1.31, 4.58, 9.6], [1.26, 4.57, 11.81], [-0.3, 3.01, 11.6], [-0.3, 3.23, 13.9], [1.5, 4.54, 13.91], [1.22, 4.65, 16.04], [-0.21, 2.97, 16.17], [-0.21, 2.99, 18.61], [1.31, 4.57, 18.17], [1.83, 4.04, 31.34], [-0.76, 3.52, 31.34], [0.28, 2.49, 29.26], [0.8, 5.08, 29.29], [1.83, 4.04, 27.2], [-0.75, 3.53, 27.18], [0.27, 2.51, 25.11], [0.77, 5.1, 25.11], [1.8, 4.08, 23.07], [-0.77, 3.55, 22.93], [0.34, 2.43, 20.9], [0.85, 5.03, 20.91], [-0.24, 6.11, 31.34], [-2.82, 5.59, 31.34], [-1.79, 4.56, 29.26], [-1.27, 7.14, 29.29], [-0.23, 6.11, 27.2], [-2.82, 5.6, 27.18], [-1.79, 4.56, 25.05], [-1.24, 7.12, 25.11], [-0.23, 6.11, 22.91], [-2.8, 5.57, 22.93], [-1.79, 4.56, 20.39], [-1.32, 7.2, 20.91], [-2.31, 8.18, 31.34], [1.31, 1.45, 31.34], [-3.86, 6.63, 29.26], [2.87, 3.01, 29.29], [-2.3, 8.18, 27.2], [1.32, 1.46, 27.18], [-3.84, 6.61, 25.11], [2.87, 3.01, 25.12], [-2.26, 8.14, 23.07], [1.32, 1.46, 23.13], [-3.92, 6.69, 20.9], [2.87, 3.01, 21.24]], "relaxed_positions_A": [[-1.83, 4.55, 7.42], [-0.28, 6.11, 7.06], [-0.24, 6.13, 9.34], [-1.79, 4.58, 9.6], [-1.84, 4.57, 11.81], [-0.3, 6.11, 11.6], [-0.09, 6.1, 13.94], [-1.88, 4.8, 13.9], [-1.79, 4.49, 15.98], [-0.36, 6.19, 16.18], [-0.24, 6.1, 18.37], [-1.81, 4.55, 18.22], [-1.83, 7.65, 7.42], [-3.38, 6.11, 7.06], [-3.34, 6.13, 9.34], [-1.79, 7.68, 9.6], [-1.84, 7.67, 11.81], [-3.4, 6.11, 11.6], [-3.41, 6.3, 13.94], [-1.6, 7.62, 13.89], [-1.92, 7.72, 16.0], [-3.33, 6.06, 16.17], [-3.39, 6.13, 18.55], [-1.86, 7.7, 18.14], [1.27, 1.45, 7.42], [2.83, 3.0, 7.06], [2.87, 3.02, 9.34], [1.31, 1.48, 9.6], [1.26, 1.46, 11.81], [2.8, 3.01, 11.6], [-3.35, 9.03, 13.82], [1.04, 1.51, 13.87], [1.36, 1.42, 15.97], [2.79, 3.07, 16.09], [2.84, 3.0, 18.69], [1.29, 1.45, 18.06], [1.27, 4.55, 7.42], [-0.28, 3.0, 7.06], [-0.24, 3.02, 9.34], [1.31, 4.58, 9.6], [1.26, 4.57, 11.81], [-0.3, 3.01, 11.6], [-0.46, 3.05, 13.86], [1.33, 4.34, 13.9], [1.21, 4.66, 16.02], [-0.23, 2.97, 16.12], [-0.24, 2.97, 18.57], [1.31, 4.53, 18.14], [1.8, 4.04, 31.35], [-0.79, 3.53, 31.35], [0.24, 2.5, 29.27], [0.76, 5.08, 29.3], [1.8, 4.05, 27.21], [-0.79, 3.53, 27.19], [0.23, 2.51, 25.11], [0.73, 5.11, 25.13], [1.75, 4.09, 23.08], [-0.81, 3.55, 22.91], [0.31, 2.43, 20.86], [0.82, 5.03, 20.93], [-0.27, 6.11, 31.35], [-2.86, 5.6, 31.35], [-1.82, 4.56, 29.27], [-1.31, 7.15, 29.3], [-0.27, 6.12, 27.21], [-2.86, 5.6, 27.19], [-1.82, 4.57, 25.03], [-1.28, 7.12, 25.13], [-0.27, 6.12, 22.91], [-2.84, 5.59, 22.9], [-1.81, 4.58, 20.37], [-1.36, 7.21, 20.92], [-2.34, 8.18, 31.35], [1.28, 1.46, 31.35], [-3.89, 6.63, 29.27], [2.83, 3.01, 29.3], [-2.34, 8.19, 27.21], [1.28, 1.46, 27.19], [-3.87, 6.62, 25.11], [2.83, 3.01, 25.13], [-2.3, 8.14, 23.08], [1.28, 1.46, 23.11], [-3.96, 6.7, 20.86], [2.83, 3.02, 21.27]], "largest_force_eV_per_A": 0.078}, "run_times": ["structure search with the learned potential PET-MAD and D3 (84 atoms): 123 s on 16 vCPUs (AMD EPYC).", "r²SCAN+rVV10 relaxation of a slab in our DFT code, 4 runs (36 to 84 atoms): 27 to 352 s each on 16 vCPUs (AMD EPYC).", "r²SCAN+rVV10 single point of a slab in our DFT code, 3 runs (36 to 84 atoms): 39 to 140 s each on 16 vCPUs (AMD EPYC, Intel Xeon)."]}